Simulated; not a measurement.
{"series": "Quadrupole couplings: added H atoms in amorphous In–Ga–Zn oxides in which Zn is 1/3 of the cations", "what_changes": "how much of the rest is Ga, in place of In, and the rate of cooling where the members' names differ in it", "about": "These values are gathered from the members' own records, and the series may have further members that aren't given here. A pair of members is compared in the methods that have both. The methods disagree on it if two put it in opposite orders, each by more than any stated margin, and it's otherwise too close to tell if one is within that margin. Signs are counted likewise. A percentage is null where the mean size is within the margin. Agreement between methods doesn't show that they're right.", "quantities": [{"quantity": "the mean over a film of the size of ²H's C_Q at a hydroxyl's H at charge +1, in MHz", "methods_and_checks": ["Plane-wave PAW DFT in VASP 6.6.1, with the potentials In_d, Ga_d_GW, Zn, O and H, at 450 eV, in a periodic amorphous cell of about 72 metal atoms, made self-consistent at the one k-point (¼, ¼, ¼). Each run begins with a rough one in PBEsol, which in a charged cell gives a BRMIX warning, as it starts from neutral atoms. Every run is a single point at a structure that r²SCAN relaxed in our DFT code, in a cell that a learned potential had quenched. A defect's structure is a minimum from a search about one site. It needn't be the lowest there, nor its charge the stable one. The cell has one defect for about 100 O, and a uniform background cancels any charge. Its O are matched to the perfect film's by the least movement, which also names any vacant site, and a distance from the defect is from the nearest of that site and its H. r²SCAN and LAK are meta-GGAs, and HSE06 is a screened hybrid. A quadrupole coupling, as NMR sees it, is C_Q = eQV_zz/h, where V_zz is the largest principal value in size of the electric field gradient at the nucleus, with the atoms at rest and no spin. η is that tensor's asymmetry, from 0 to 1, and near 1 the sign of C_Q means little. Q is 2.85783 for ²H, −25.58 for ¹⁷O, 772 for ¹¹⁵In, 107 for ⁷¹Ga and 122 for ⁶⁷Zn, in mb (Pyykkö, Mol. Phys. 116, 1328, 2018), the last good to 8%. The cores are frozen, so their polarisation is left out. The atoms described are any H, any hydroxyl's O, the nearest metal to any H on metal and, where electrons are trapped, the nearby metal or pair of metals whose spheres gain most s electrons in r²SCAN. Beside an H, those must also match the metals that hold the electrons in our DFT code. If that leaves no O or no metal, the most changed one is added, which is that within 4 Å whose 1s level the defect moves most, up or down. In, Ga and Zn count as bonded to O within 2.65, 2.35 and 2.5 Å, and to H within 2.45, 2.2 and 2.25, and H to O within 1.3. Against PySCF's r²SCAN with all electrons in 11 small molecules, the gradients at In, Ga and Zn were on average 10 to 12% too small with the usual potentials, and 2 to 4% with semicore ones, which free the next s and p shells. With either they were about 4% too small at O, and 3% too large at H. In four cells of amorphous InGaZnO₄, semicore potentials raised In's by 10%, Ga's by 9% and Zn's by 4%. No value here is corrected for that. In five defects' cells with the usual potentials, a cutoff of 600 eV or four k-points moved an element's in r²SCAN by under 1% on average. No larger cell was tried, and no second code has repeated a film. Against seven measured couplings of Zn, Ga and O in crystalline oxides and hydroxides, r²SCAN's median miss was 20%, which misses our bar of 15%, LAK's 20% and HSE06's 18%. r²SCAN's were 20 to 26% too small at three Ga, 43% at the one Zn, and up to 17% too large at three O. With semicore potentials, which we tried afterwards, its median miss was 18%. We found none at In or H, or in a film. Sites with no such form, which can be most of them, give no value. Two sites that lead to one form count once, and a quantity is over those that have it in all its methods. The methods share their atoms, so they can agree on a difference that is only the sample's scatter."], "members": [{"member": "In:Ga:Zn = 2:0:1, cooled at 30 K/ps", "note": "Over 32 values, with a standard error of about 0.007. In 10, the form leaves a lasting rearrangement of the film. In 4, the form lies over another that a wider search found at its site. In 2, the form relaxes to another structure in HSE06.", "r²SCAN": 0.234, "LAK": 0.233, "HSE06": 0.235}, {"member": "In:Ga:Zn = 5:1:3, cooled at 10 K/ps", "note": "Over 25 values, with a standard error of about 0.010. In 2, the form lies over another that a wider search found at its site. In 6, the form leaves a lasting rearrangement of the film. In 2, the form relaxes to another structure in HSE06.", "r²SCAN": 0.22, "LAK": 0.218, "HSE06": 0.221}, {"member": "In:Ga:Zn = 3:1:2, cooled at 10 K/ps", "note": "Over 29 values, with a standard error of about 0.009. In 4, the form leaves a lasting rearrangement of the film. In 2, the form lies over another that a wider search found at its site. In 2, the form relaxes to another structure in HSE06.", "r²SCAN": 0.241, "LAK": 0.239, "HSE06": 0.242}, {"member": "In:Ga:Zn = 4:2:3, cooled at 10 K/ps", "note": "Over 24 values, with a standard error of about 0.010. In 3, the form lies over another that a wider search found at its site. In 5, the form leaves a lasting rearrangement of the film. In 2, the form relaxes to another structure in HSE06.", "r²SCAN": 0.229, "LAK": 0.228, "HSE06": 0.23}, {"member": "In:Ga:Zn = 1:1:1, cooled at 10 K/ps", "note": "Over 66 values, with a standard error of about 0.005. In 13, the form lies over another that a wider search found at its site. In 21, the form leaves a lasting rearrangement of the film. In 1, the form relaxes to another structure in HSE06.", "r²SCAN": 0.24, "LAK": 0.238, "HSE06": 0.241}, {"member": "In:Ga:Zn = 1:3:2, cooled at 10 K/ps", "note": "Over 35 values, with a standard error of about 0.007. In 4, the form lies over another that a wider search found at its site. In 4, the form leaves a lasting rearrangement of the film.", "r²SCAN": 0.242, "LAK": 0.241, "HSE06": 0.243}, {"member": "In:Ga:Zn = 0:2:1, cooled at 10 K/ps", "note": "Over 32 values, with a standard error of about 0.009. In 13, the form leaves a lasting rearrangement of the film. In 1, the form lies over another that a wider search found at its site.", "r²SCAN": 0.225, "LAK": 0.224, "HSE06": 0.226}], "agreement": {"margin": 0.014, "all methods": {"on_each_member's_sign": {"agree": 7, "disagree": 0}, "on_each_pair's_order": {"agree": 5, "disagree": 0, "too_close_to_tell": 16}}, "LAK against r²SCAN": {"on_each_member's_sign": {"agree": 7, "disagree": 0}, "on_each_pair's_order": {"agree": 5, "disagree": 0, "too_close_to_tell": 16}, "mean_difference": -0.00143, "mean_absolute_difference_as_percent_of_the_mean_size": 0.6, "mean_absolute_difference_in_changes_between_members_as_percent_of_their_mean_size": null}, "HSE06 against r²SCAN": {"on_each_member's_sign": {"agree": 7, "disagree": 0}, "on_each_pair's_order": {"agree": 6, "disagree": 0, "too_close_to_tell": 15}, "mean_difference": 0.001, "mean_absolute_difference_as_percent_of_the_mean_size": 0.4, "mean_absolute_difference_in_changes_between_members_as_percent_of_their_mean_size": null}}}, {"quantity": "the mean over a film of the size of ²H's C_Q at a hydroxyl's H at charge −1 (with two electrons trapped on metals), in MHz", "methods_and_checks": ["Plane-wave PAW DFT in VASP 6.6.1, with the potentials In_d, Ga_d_GW, Zn, O and H, at 450 eV, in a periodic amorphous cell of about 72 metal atoms, made self-consistent at the one k-point (¼, ¼, ¼). Each run begins with a rough one in PBEsol, which in a charged cell gives a BRMIX warning, as it starts from neutral atoms. Every run is a single point at a structure that r²SCAN relaxed in our DFT code, in a cell that a learned potential had quenched. A defect's structure is a minimum from a search about one site. It needn't be the lowest there, nor its charge the stable one. The cell has one defect for about 100 O, and a uniform background cancels any charge. Its O are matched to the perfect film's by the least movement, which also names any vacant site, and a distance from the defect is from the nearest of that site and its H. r²SCAN and LAK are meta-GGAs, and HSE06 is a screened hybrid. A quadrupole coupling, as NMR sees it, is C_Q = eQV_zz/h, where V_zz is the largest principal value in size of the electric field gradient at the nucleus, with the atoms at rest and no spin. η is that tensor's asymmetry, from 0 to 1, and near 1 the sign of C_Q means little. Q is 2.85783 for ²H, −25.58 for ¹⁷O, 772 for ¹¹⁵In, 107 for ⁷¹Ga and 122 for ⁶⁷Zn, in mb (Pyykkö, Mol. Phys. 116, 1328, 2018), the last good to 8%. The cores are frozen, so their polarisation is left out. The atoms described are any H, any hydroxyl's O, the nearest metal to any H on metal and, where electrons are trapped, the nearby metal or pair of metals whose spheres gain most s electrons in r²SCAN. Beside an H, those must also match the metals that hold the electrons in our DFT code. If that leaves no O or no metal, the most changed one is added, which is that within 4 Å whose 1s level the defect moves most, up or down. In, Ga and Zn count as bonded to O within 2.65, 2.35 and 2.5 Å, and to H within 2.45, 2.2 and 2.25, and H to O within 1.3. Against PySCF's r²SCAN with all electrons in 11 small molecules, the gradients at In, Ga and Zn were on average 10 to 12% too small with the usual potentials, and 2 to 4% with semicore ones, which free the next s and p shells. With either they were about 4% too small at O, and 3% too large at H. In four cells of amorphous InGaZnO₄, semicore potentials raised In's by 10%, Ga's by 9% and Zn's by 4%. No value here is corrected for that. In five defects' cells with the usual potentials, a cutoff of 600 eV or four k-points moved an element's in r²SCAN by under 1% on average. No larger cell was tried, and no second code has repeated a film. Against seven measured couplings of Zn, Ga and O in crystalline oxides and hydroxides, r²SCAN's median miss was 20%, which misses our bar of 15%, LAK's 20% and HSE06's 18%. r²SCAN's were 20 to 26% too small at three Ga, 43% at the one Zn, and up to 17% too large at three O. With semicore potentials, which we tried afterwards, its median miss was 18%. We found none at In or H, or in a film. Sites with no such form, which can be most of them, give no value. Two sites that lead to one form count once, and a quantity is over those that have it in all its methods. The methods share their atoms, so they can agree on a difference that is only the sample's scatter."], "members": [{"member": "In:Ga:Zn = 2:0:1, cooled at 30 K/ps", "note": "Over 33 values, with a standard error of about 0.005. In 18, the form leaves a lasting rearrangement of the film. In 33, the form is of a sort that in HSE06 is almost never as stable as charge +1, except in Ga-rich films with no In. In 28, the form is shallow in r²SCAN, and may ionise in a larger cell. In 8, the form lies over another that a wider search found at its site. In 4, the form relaxes to another structure in HSE06.", "r²SCAN": 0.248, "LAK": 0.247, "HSE06": 0.25}, {"member": "In:Ga:Zn = 5:1:3, cooled at 10 K/ps", "note": "Over 26 values, with a standard error of about 0.012. In 20, the form is shallow in r²SCAN, and may ionise in a larger cell. In 7, the form lies over another that a wider search found at its site. In 26, the form is of a sort that in HSE06 is almost never as stable as charge +1, except in Ga-rich films with no In. In 18, the form leaves a lasting rearrangement of the film. In 3, the form relaxes to another structure in HSE06.", "r²SCAN": 0.21, "LAK": 0.208, "HSE06": 0.211}, {"member": "In:Ga:Zn = 3:1:2, cooled at 10 K/ps", "note": "Over 28 values, with a standard error of about 0.008. In 20, the form is shallow in r²SCAN, and may ionise in a larger cell. In 28, the form is of a sort that in HSE06 is almost never as stable as charge +1, except in Ga-rich films with no In. In 11, the form leaves a lasting rearrangement of the film. In 3, the form relaxes to another structure in HSE06. In 3, the form lies over another that a wider search found at its site.", "r²SCAN": 0.25, "LAK": 0.249, "HSE06": 0.251}, {"member": "In:Ga:Zn = 4:2:3, cooled at 10 K/ps", "note": "Over 24 values, with a standard error of about 0.010. In 16, the form is shallow in r²SCAN, and may ionise in a larger cell. In 24, the form is of a sort that in HSE06 is almost never as stable as charge +1, except in Ga-rich films with no In. In 10, the form leaves a lasting rearrangement of the film. In 2, the form lies over another that a wider search found at its site.", "r²SCAN": 0.231, "LAK": 0.229, "HSE06": 0.232}, {"member": "In:Ga:Zn = 1:1:1, cooled at 10 K/ps", "note": "Over 64 values, with a standard error of about 0.005. In 30, the form is shallow in r²SCAN, and may ionise in a larger cell. In 41, the form leaves a lasting rearrangement of the film. In 15, the form lies over another that a wider search found at its site. In 64, the form is of a sort that in HSE06 is almost never as stable as charge +1, except in Ga-rich films with no In. In 4, the form relaxes to another structure in HSE06.", "r²SCAN": 0.242, "LAK": 0.241, "HSE06": 0.243}, {"member": "In:Ga:Zn = 1:3:2, cooled at 10 K/ps", "note": "Over 33 values, with a standard error of about 0.008. In 33, the form is of a sort that in HSE06 is almost never as stable as charge +1, except in Ga-rich films with no In. In 13, the form leaves a lasting rearrangement of the film. In 5, the form is shallow in r²SCAN, and may ionise in a larger cell. In 8, the form lies over another that a wider search found at its site.", "r²SCAN": 0.25, "LAK": 0.249, "HSE06": 0.251}, {"member": "In:Ga:Zn = 0:2:1, cooled at 10 K/ps", "note": "Over 34 values, with a standard error of about 0.008. In 21, the form leaves a lasting rearrangement of the film. In 6, the form lies over another that a wider search found at its site. In 34, the form is of a sort that in HSE06 is almost never as stable as charge +1, except in Ga-rich films with no In. In 2, the form is shallow in r²SCAN, and may ionise in a larger cell. In 1, the form relaxes to another structure in HSE06.", "r²SCAN": 0.246, "LAK": 0.246, "HSE06": 0.248}], "agreement": {"margin": 0.017, "all methods": {"on_each_member's_sign": {"agree": 7, "disagree": 0}, "on_each_pair's_order": {"agree": 8, "disagree": 0, "too_close_to_tell": 13}}, "LAK against r²SCAN": {"on_each_member's_sign": {"agree": 7, "disagree": 0}, "on_each_pair's_order": {"agree": 8, "disagree": 0, "too_close_to_tell": 13}, "mean_difference": -0.00114, "mean_absolute_difference_as_percent_of_the_mean_size": 0.5, "mean_absolute_difference_in_changes_between_members_as_percent_of_their_mean_size": null}, "HSE06 against r²SCAN": {"on_each_member's_sign": {"agree": 7, "disagree": 0}, "on_each_pair's_order": {"agree": 8, "disagree": 0, "too_close_to_tell": 13}, "mean_difference": 0.00129, "mean_absolute_difference_as_percent_of_the_mean_size": 0.5, "mean_absolute_difference_in_changes_between_members_as_percent_of_their_mean_size": null}}}, {"quantity": "the mean over a film of the size of ²H's C_Q at an H on metal at charge −1, in MHz", "methods_and_checks": ["Plane-wave PAW DFT in VASP 6.6.1, with the potentials In_d, Ga_d_GW, Zn, O and H, at 450 eV, in a periodic amorphous cell of about 72 metal atoms, made self-consistent at the one k-point (¼, ¼, ¼). Each run begins with a rough one in PBEsol, which in a charged cell gives a BRMIX warning, as it starts from neutral atoms. Every run is a single point at a structure that r²SCAN relaxed in our DFT code, in a cell that a learned potential had quenched. A defect's structure is a minimum from a search about one site. It needn't be the lowest there, nor its charge the stable one. The cell has one defect for about 100 O, and a uniform background cancels any charge. Its O are matched to the perfect film's by the least movement, which also names any vacant site, and a distance from the defect is from the nearest of that site and its H. r²SCAN and LAK are meta-GGAs, and HSE06 is a screened hybrid. A quadrupole coupling, as NMR sees it, is C_Q = eQV_zz/h, where V_zz is the largest principal value in size of the electric field gradient at the nucleus, with the atoms at rest and no spin. η is that tensor's asymmetry, from 0 to 1, and near 1 the sign of C_Q means little. Q is 2.85783 for ²H, −25.58 for ¹⁷O, 772 for ¹¹⁵In, 107 for ⁷¹Ga and 122 for ⁶⁷Zn, in mb (Pyykkö, Mol. Phys. 116, 1328, 2018), the last good to 8%. The cores are frozen, so their polarisation is left out. The atoms described are any H, any hydroxyl's O, the nearest metal to any H on metal and, where electrons are trapped, the nearby metal or pair of metals whose spheres gain most s electrons in r²SCAN. Beside an H, those must also match the metals that hold the electrons in our DFT code. If that leaves no O or no metal, the most changed one is added, which is that within 4 Å whose 1s level the defect moves most, up or down. In, Ga and Zn count as bonded to O within 2.65, 2.35 and 2.5 Å, and to H within 2.45, 2.2 and 2.25, and H to O within 1.3. Against PySCF's r²SCAN with all electrons in 11 small molecules, the gradients at In, Ga and Zn were on average 10 to 12% too small with the usual potentials, and 2 to 4% with semicore ones, which free the next s and p shells. With either they were about 4% too small at O, and 3% too large at H. In four cells of amorphous InGaZnO₄, semicore potentials raised In's by 10%, Ga's by 9% and Zn's by 4%. No value here is corrected for that. In five defects' cells with the usual potentials, a cutoff of 600 eV or four k-points moved an element's in r²SCAN by under 1% on average. No larger cell was tried, and no second code has repeated a film. Against seven measured couplings of Zn, Ga and O in crystalline oxides and hydroxides, r²SCAN's median miss was 20%, which misses our bar of 15%, LAK's 20% and HSE06's 18%. r²SCAN's were 20 to 26% too small at three Ga, 43% at the one Zn, and up to 17% too large at three O. With semicore potentials, which we tried afterwards, its median miss was 18%. We found none at In or H, or in a film. Sites with no such form, which can be most of them, give no value. Two sites that lead to one form count once, and a quantity is over those that have it in all its methods. The methods share their atoms, so they can agree on a difference that is only the sample's scatter."], "members": [{"member": "In:Ga:Zn = 2:0:1, cooled at 30 K/ps", "note": "Over 33 values, with a standard error of about 0.003. In 33, the form is of a sort that usually isn't the lowest at this charge. In 1, the form lies over another that a wider search found at its site. In 2, the form relaxes to another structure in HSE06. In 10, the form leaves a lasting rearrangement of the film. In 1, the form is shallow in r²SCAN, and may ionise in a larger cell.", "LAK": 0.055}, {"member": "In:Ga:Zn = 5:1:3, cooled at 10 K/ps", "note": "Over 24 values, with a standard error of about 0.004. In 24, the form is of a sort that usually isn't the lowest at this charge. In 6, the form leaves a lasting rearrangement of the film."}, {"member": "In:Ga:Zn = 3:1:2, cooled at 10 K/ps", "note": "Over 28 values, with a standard error of about 0.003. In 28, the form is of a sort that usually isn't the lowest at this charge. In 8, the form leaves a lasting rearrangement of the film. In 2, the form relaxes to another structure in HSE06.", "r²SCAN": 0.056, "HSE06": 0.058}, {"member": "In:Ga:Zn = 4:2:3, cooled at 10 K/ps", "note": "Over 24 values, with a standard error of about 0.002. In 24, the form is of a sort that usually isn't the lowest at this charge. In 7, the form leaves a lasting rearrangement of the film.", "r²SCAN": 0.056, "LAK": 0.058, "HSE06": 0.058}, {"member": "In:Ga:Zn = 1:1:1, cooled at 10 K/ps", "note": "Over 66 values, with a standard error of about 0.002. In 5, the form lies over another that a wider search found at its site. In 66, the form is of a sort that usually isn't the lowest at this charge. In 22, the form leaves a lasting rearrangement of the film. In 3, the form relaxes to another structure in HSE06.", "r²SCAN": 0.062, "LAK": 0.064, "HSE06": 0.064}, {"member": "In:Ga:Zn = 1:3:2, cooled at 10 K/ps", "note": "Over 31 values, with a standard error of about 0.003. In 31, the form is of a sort that usually isn't the lowest at this charge. In 1, the form relaxes to another structure in HSE06. In 8, the form leaves a lasting rearrangement of the film. In 1, the form lies over another that a wider search found at its site.", "HSE06": 0.06}, {"member": "In:Ga:Zn = 0:2:1, cooled at 10 K/ps", "note": "Over 32 values, with a standard error of about 0.002. In 14, the form leaves a lasting rearrangement of the film. In 32, the form is of a sort that usually isn't the lowest at this charge.", "r²SCAN": 0.07, "LAK": 0.072, "HSE06": 0.071}]}, {"quantity": "the mean over a film of the size of ¹¹⁵In's C_Q at a metal with a share of the trapped electrons at charge −1 (with two electrons trapped on metals), in MHz", "methods_and_checks": ["Plane-wave PAW DFT in VASP 6.6.1, with the potentials In_d, Ga_d_GW, Zn, O and H, at 450 eV, in a periodic amorphous cell of about 72 metal atoms, made self-consistent at the one k-point (¼, ¼, ¼). Each run begins with a rough one in PBEsol, which in a charged cell gives a BRMIX warning, as it starts from neutral atoms. Every run is a single point at a structure that r²SCAN relaxed in our DFT code, in a cell that a learned potential had quenched. A defect's structure is a minimum from a search about one site. It needn't be the lowest there, nor its charge the stable one. The cell has one defect for about 100 O, and a uniform background cancels any charge. Its O are matched to the perfect film's by the least movement, which also names any vacant site, and a distance from the defect is from the nearest of that site and its H. r²SCAN and LAK are meta-GGAs, and HSE06 is a screened hybrid. A quadrupole coupling, as NMR sees it, is C_Q = eQV_zz/h, where V_zz is the largest principal value in size of the electric field gradient at the nucleus, with the atoms at rest and no spin. η is that tensor's asymmetry, from 0 to 1, and near 1 the sign of C_Q means little. Q is 2.85783 for ²H, −25.58 for ¹⁷O, 772 for ¹¹⁵In, 107 for ⁷¹Ga and 122 for ⁶⁷Zn, in mb (Pyykkö, Mol. Phys. 116, 1328, 2018), the last good to 8%. The cores are frozen, so their polarisation is left out. The atoms described are any H, any hydroxyl's O, the nearest metal to any H on metal and, where electrons are trapped, the nearby metal or pair of metals whose spheres gain most s electrons in r²SCAN. Beside an H, those must also match the metals that hold the electrons in our DFT code. If that leaves no O or no metal, the most changed one is added, which is that within 4 Å whose 1s level the defect moves most, up or down. In, Ga and Zn count as bonded to O within 2.65, 2.35 and 2.5 Å, and to H within 2.45, 2.2 and 2.25, and H to O within 1.3. Against PySCF's r²SCAN with all electrons in 11 small molecules, the gradients at In, Ga and Zn were on average 10 to 12% too small with the usual potentials, and 2 to 4% with semicore ones, which free the next s and p shells. With either they were about 4% too small at O, and 3% too large at H. In four cells of amorphous InGaZnO₄, semicore potentials raised In's by 10%, Ga's by 9% and Zn's by 4%. No value here is corrected for that. In five defects' cells with the usual potentials, a cutoff of 600 eV or four k-points moved an element's in r²SCAN by under 1% on average. No larger cell was tried, and no second code has repeated a film. Against seven measured couplings of Zn, Ga and O in crystalline oxides and hydroxides, r²SCAN's median miss was 20%, which misses our bar of 15%, LAK's 20% and HSE06's 18%. r²SCAN's were 20 to 26% too small at three Ga, 43% at the one Zn, and up to 17% too large at three O. With semicore potentials, which we tried afterwards, its median miss was 18%. We found none at In or H, or in a film. Sites with no such form, which can be most of them, give no value. Two sites that lead to one form count once, and a quantity is over those that have it in all its methods. The methods share their atoms, so they can agree on a difference that is only the sample's scatter."], "members": [{"member": "In:Ga:Zn = 2:0:1, cooled at 30 K/ps", "note": "Over 49 values, with a standard error of about 13. In 29, the form leaves a lasting rearrangement of the film. In 49, the form is of a sort that in HSE06 is almost never as stable as charge +1, except in Ga-rich films with no In. In 40, the form is shallow in r²SCAN, and may ionise in a larger cell. In 12, the form lies over another that a wider search found at its site. In 6, the form relaxes to another structure in HSE06.", "LAK": 235.0}, {"member": "In:Ga:Zn = 5:1:3, cooled at 10 K/ps", "note": "Over 32 values, with a standard error of about 15. In 25, the form is shallow in r²SCAN, and may ionise in a larger cell. In 8, the form lies over another that a wider search found at its site. In 32, the form is of a sort that in HSE06 is almost never as stable as charge +1, except in Ga-rich films with no In. In 23, the form leaves a lasting rearrangement of the film. In 4, the form relaxes to another structure in HSE06.", "r²SCAN": 233.0, "LAK": 243.0, "HSE06": 250.0}, {"member": "In:Ga:Zn = 3:1:2, cooled at 10 K/ps", "note": "Over 34 values, with a standard error of about 14. In 25, the form is shallow in r²SCAN, and may ionise in a larger cell. In 34, the form is of a sort that in HSE06 is almost never as stable as charge +1, except in Ga-rich films with no In. In 18, the form leaves a lasting rearrangement of the film. In 6, the form relaxes to another structure in HSE06.", "r²SCAN": 265.0, "LAK": 275.0, "HSE06": 285.0}, {"member": "In:Ga:Zn = 4:2:3, cooled at 10 K/ps", "note": "Over 30 values, with a standard error of about 17. In 21, the form is shallow in r²SCAN, and may ionise in a larger cell. In 30, the form is of a sort that in HSE06 is almost never as stable as charge +1, except in Ga-rich films with no In. In 13, the form leaves a lasting rearrangement of the film. In 1, the form lies over another that a wider search found at its site.", "r²SCAN": 261.0, "LAK": 271.0, "HSE06": 280.0}, {"member": "In:Ga:Zn = 1:1:1, cooled at 10 K/ps", "note": "Over 68 values, with a standard error of about 10. In 32, the form is shallow in r²SCAN, and may ionise in a larger cell. In 48, the form leaves a lasting rearrangement of the film. In 15, the form lies over another that a wider search found at its site. In 68, the form is of a sort that in HSE06 is almost never as stable as charge +1, except in Ga-rich films with no In. In 6, the form relaxes to another structure in HSE06.", "r²SCAN": 269.0, "LAK": 277.0, "HSE06": 287.0}, {"member": "In:Ga:Zn = 1:3:2, cooled at 10 K/ps", "note": "Over 27 values, with a standard error of about 20. In 9, the form leaves a lasting rearrangement of the film. In 27, the form is of a sort that in HSE06 is almost never as stable as charge +1, except in Ga-rich films with no In. In 5, the form is shallow in r²SCAN, and may ionise in a larger cell. In 6, the form lies over another that a wider search found at its site.", "r²SCAN": 312.0, "LAK": 323.0, "HSE06": 332.0}]}, {"quantity": "the mean over a film of the size of ¹¹⁵In's C_Q at the most changed metal within 4 Å at charge +1, in MHz", "methods_and_checks": ["Plane-wave PAW DFT in VASP 6.6.1, with the potentials In_d, Ga_d_GW, Zn, O and H, at 450 eV, in a periodic amorphous cell of about 72 metal atoms, made self-consistent at the one k-point (¼, ¼, ¼). Each run begins with a rough one in PBEsol, which in a charged cell gives a BRMIX warning, as it starts from neutral atoms. Every run is a single point at a structure that r²SCAN relaxed in our DFT code, in a cell that a learned potential had quenched. A defect's structure is a minimum from a search about one site. It needn't be the lowest there, nor its charge the stable one. The cell has one defect for about 100 O, and a uniform background cancels any charge. Its O are matched to the perfect film's by the least movement, which also names any vacant site, and a distance from the defect is from the nearest of that site and its H. r²SCAN and LAK are meta-GGAs, and HSE06 is a screened hybrid. A quadrupole coupling, as NMR sees it, is C_Q = eQV_zz/h, where V_zz is the largest principal value in size of the electric field gradient at the nucleus, with the atoms at rest and no spin. η is that tensor's asymmetry, from 0 to 1, and near 1 the sign of C_Q means little. Q is 2.85783 for ²H, −25.58 for ¹⁷O, 772 for ¹¹⁵In, 107 for ⁷¹Ga and 122 for ⁶⁷Zn, in mb (Pyykkö, Mol. Phys. 116, 1328, 2018), the last good to 8%. The cores are frozen, so their polarisation is left out. The atoms described are any H, any hydroxyl's O, the nearest metal to any H on metal and, where electrons are trapped, the nearby metal or pair of metals whose spheres gain most s electrons in r²SCAN. Beside an H, those must also match the metals that hold the electrons in our DFT code. If that leaves no O or no metal, the most changed one is added, which is that within 4 Å whose 1s level the defect moves most, up or down. In, Ga and Zn count as bonded to O within 2.65, 2.35 and 2.5 Å, and to H within 2.45, 2.2 and 2.25, and H to O within 1.3. Against PySCF's r²SCAN with all electrons in 11 small molecules, the gradients at In, Ga and Zn were on average 10 to 12% too small with the usual potentials, and 2 to 4% with semicore ones, which free the next s and p shells. With either they were about 4% too small at O, and 3% too large at H. In four cells of amorphous InGaZnO₄, semicore potentials raised In's by 10%, Ga's by 9% and Zn's by 4%. No value here is corrected for that. In five defects' cells with the usual potentials, a cutoff of 600 eV or four k-points moved an element's in r²SCAN by under 1% on average. No larger cell was tried, and no second code has repeated a film. Against seven measured couplings of Zn, Ga and O in crystalline oxides and hydroxides, r²SCAN's median miss was 20%, which misses our bar of 15%, LAK's 20% and HSE06's 18%. r²SCAN's were 20 to 26% too small at three Ga, 43% at the one Zn, and up to 17% too large at three O. With semicore potentials, which we tried afterwards, its median miss was 18%. We found none at In or H, or in a film. Sites with no such form, which can be most of them, give no value. Two sites that lead to one form count once, and a quantity is over those that have it in all its methods. The methods share their atoms, so they can agree on a difference that is only the sample's scatter."], "members": [{"member": "In:Ga:Zn = 2:0:1, cooled at 30 K/ps", "note": "Over 18 values, with a standard error of about 17. In 6, the form leaves a lasting rearrangement of the film. In 3, the form lies over another that a wider search found at its site.", "r²SCAN": 243.0, "HSE06": 257.0}, {"member": "In:Ga:Zn = 5:1:3, cooled at 10 K/ps", "note": "Over 14 values, with a standard error of about 21. In 1, the form lies over another that a wider search found at its site. In 3, the form leaves a lasting rearrangement of the film. In 1, the form relaxes to another structure in HSE06.", "r²SCAN": 222.0, "LAK": 220.0, "HSE06": 233.0}, {"member": "In:Ga:Zn = 3:1:2, cooled at 10 K/ps", "note": "Over 11 values, with a standard error of about 22. In 1, the form leaves a lasting rearrangement of the film. In 1, the form relaxes to another structure in HSE06.", "r²SCAN": 234.0, "LAK": 233.0, "HSE06": 247.0}, {"member": "In:Ga:Zn = 4:2:3, cooled at 10 K/ps", "note": "Over 10 values, with a standard error of about 27. In 2, the form leaves a lasting rearrangement of the film. In 2, the form relaxes to another structure in HSE06.", "r²SCAN": 196.0, "LAK": 194.0, "HSE06": 207.0}, {"member": "In:Ga:Zn = 1:1:1, cooled at 10 K/ps", "note": "Over 13 values, with a standard error of about 21. In 4, the form leaves a lasting rearrangement of the film. In 1, the form lies over another that a wider search found at its site.", "r²SCAN": 226.0, "LAK": 224.0}, {"member": "In:Ga:Zn = 1:3:2, cooled at 10 K/ps", "note": "Over 5 values, with a standard error of about 35. In 1, the form leaves a lasting rearrangement of the film.", "r²SCAN": 220.0, "LAK": 218.0}]}, {"quantity": "the mean over a film of the size of ¹¹⁵In's C_Q at the nearest metal to an H on metal at charge −1, in MHz", "methods_and_checks": ["Plane-wave PAW DFT in VASP 6.6.1, with the potentials In_d, Ga_d_GW, Zn, O and H, at 450 eV, in a periodic amorphous cell of about 72 metal atoms, made self-consistent at the one k-point (¼, ¼, ¼). Each run begins with a rough one in PBEsol, which in a charged cell gives a BRMIX warning, as it starts from neutral atoms. Every run is a single point at a structure that r²SCAN relaxed in our DFT code, in a cell that a learned potential had quenched. A defect's structure is a minimum from a search about one site. It needn't be the lowest there, nor its charge the stable one. The cell has one defect for about 100 O, and a uniform background cancels any charge. Its O are matched to the perfect film's by the least movement, which also names any vacant site, and a distance from the defect is from the nearest of that site and its H. r²SCAN and LAK are meta-GGAs, and HSE06 is a screened hybrid. A quadrupole coupling, as NMR sees it, is C_Q = eQV_zz/h, where V_zz is the largest principal value in size of the electric field gradient at the nucleus, with the atoms at rest and no spin. η is that tensor's asymmetry, from 0 to 1, and near 1 the sign of C_Q means little. Q is 2.85783 for ²H, −25.58 for ¹⁷O, 772 for ¹¹⁵In, 107 for ⁷¹Ga and 122 for ⁶⁷Zn, in mb (Pyykkö, Mol. Phys. 116, 1328, 2018), the last good to 8%. The cores are frozen, so their polarisation is left out. The atoms described are any H, any hydroxyl's O, the nearest metal to any H on metal and, where electrons are trapped, the nearby metal or pair of metals whose spheres gain most s electrons in r²SCAN. Beside an H, those must also match the metals that hold the electrons in our DFT code. If that leaves no O or no metal, the most changed one is added, which is that within 4 Å whose 1s level the defect moves most, up or down. In, Ga and Zn count as bonded to O within 2.65, 2.35 and 2.5 Å, and to H within 2.45, 2.2 and 2.25, and H to O within 1.3. Against PySCF's r²SCAN with all electrons in 11 small molecules, the gradients at In, Ga and Zn were on average 10 to 12% too small with the usual potentials, and 2 to 4% with semicore ones, which free the next s and p shells. With either they were about 4% too small at O, and 3% too large at H. In four cells of amorphous InGaZnO₄, semicore potentials raised In's by 10%, Ga's by 9% and Zn's by 4%. No value here is corrected for that. In five defects' cells with the usual potentials, a cutoff of 600 eV or four k-points moved an element's in r²SCAN by under 1% on average. No larger cell was tried, and no second code has repeated a film. Against seven measured couplings of Zn, Ga and O in crystalline oxides and hydroxides, r²SCAN's median miss was 20%, which misses our bar of 15%, LAK's 20% and HSE06's 18%. r²SCAN's were 20 to 26% too small at three Ga, 43% at the one Zn, and up to 17% too large at three O. With semicore potentials, which we tried afterwards, its median miss was 18%. We found none at In or H, or in a film. Sites with no such form, which can be most of them, give no value. Two sites that lead to one form count once, and a quantity is over those that have it in all its methods. The methods share their atoms, so they can agree on a difference that is only the sample's scatter."], "members": [{"member": "In:Ga:Zn = 2:0:1, cooled at 30 K/ps", "note": "Over 17 values, with a standard error of about 18. In 17, the form is of a sort that usually isn't the lowest at this charge. In 2, the form relaxes to another structure in HSE06. In 6, the form leaves a lasting rearrangement of the film.", "r²SCAN": 249.0, "LAK": 248.0, "HSE06": 260.0}, {"member": "In:Ga:Zn = 5:1:3, cooled at 10 K/ps", "note": "Over 13 values, with a standard error of about 23. In 13, the form is of a sort that usually isn't the lowest at this charge. In 3, the form leaves a lasting rearrangement of the film."}, {"member": "In:Ga:Zn = 3:1:2, cooled at 10 K/ps", "note": "Over 10 values, with a standard error of about 41. In 10, the form is of a sort that usually isn't the lowest at this charge. In 3, the form leaves a lasting rearrangement of the film."}, {"member": "In:Ga:Zn = 4:2:3, cooled at 10 K/ps", "note": "Over 14 values, with a standard error of about 27. In 14, the form is of a sort that usually isn't the lowest at this charge. In 3, the form leaves a lasting rearrangement of the film."}, {"member": "In:Ga:Zn = 1:1:1, cooled at 10 K/ps", "note": "Over 17 values, with a standard error of about 22. In 1, the form lies over another that a wider search found at its site. In 17, the form is of a sort that usually isn't the lowest at this charge. In 8, the form leaves a lasting rearrangement of the film."}, {"member": "In:Ga:Zn = 1:3:2, cooled at 10 K/ps", "note": "Over 5 values, with a standard error of about 53. In 5, the form is of a sort that usually isn't the lowest at this charge. In 2, the form leaves a lasting rearrangement of the film."}]}, {"quantity": "the mean over a film of the size of ¹⁷O's C_Q at a hydroxyl's O at charge +1, in MHz", "methods_and_checks": ["Plane-wave PAW DFT in VASP 6.6.1, with the potentials In_d, Ga_d_GW, Zn, O and H, at 450 eV, in a periodic amorphous cell of about 72 metal atoms, made self-consistent at the one k-point (¼, ¼, ¼). Each run begins with a rough one in PBEsol, which in a charged cell gives a BRMIX warning, as it starts from neutral atoms. Every run is a single point at a structure that r²SCAN relaxed in our DFT code, in a cell that a learned potential had quenched. A defect's structure is a minimum from a search about one site. It needn't be the lowest there, nor its charge the stable one. The cell has one defect for about 100 O, and a uniform background cancels any charge. Its O are matched to the perfect film's by the least movement, which also names any vacant site, and a distance from the defect is from the nearest of that site and its H. r²SCAN and LAK are meta-GGAs, and HSE06 is a screened hybrid. A quadrupole coupling, as NMR sees it, is C_Q = eQV_zz/h, where V_zz is the largest principal value in size of the electric field gradient at the nucleus, with the atoms at rest and no spin. η is that tensor's asymmetry, from 0 to 1, and near 1 the sign of C_Q means little. Q is 2.85783 for ²H, −25.58 for ¹⁷O, 772 for ¹¹⁵In, 107 for ⁷¹Ga and 122 for ⁶⁷Zn, in mb (Pyykkö, Mol. Phys. 116, 1328, 2018), the last good to 8%. The cores are frozen, so their polarisation is left out. The atoms described are any H, any hydroxyl's O, the nearest metal to any H on metal and, where electrons are trapped, the nearby metal or pair of metals whose spheres gain most s electrons in r²SCAN. Beside an H, those must also match the metals that hold the electrons in our DFT code. If that leaves no O or no metal, the most changed one is added, which is that within 4 Å whose 1s level the defect moves most, up or down. In, Ga and Zn count as bonded to O within 2.65, 2.35 and 2.5 Å, and to H within 2.45, 2.2 and 2.25, and H to O within 1.3. Against PySCF's r²SCAN with all electrons in 11 small molecules, the gradients at In, Ga and Zn were on average 10 to 12% too small with the usual potentials, and 2 to 4% with semicore ones, which free the next s and p shells. With either they were about 4% too small at O, and 3% too large at H. In four cells of amorphous InGaZnO₄, semicore potentials raised In's by 10%, Ga's by 9% and Zn's by 4%. No value here is corrected for that. In five defects' cells with the usual potentials, a cutoff of 600 eV or four k-points moved an element's in r²SCAN by under 1% on average. No larger cell was tried, and no second code has repeated a film. Against seven measured couplings of Zn, Ga and O in crystalline oxides and hydroxides, r²SCAN's median miss was 20%, which misses our bar of 15%, LAK's 20% and HSE06's 18%. r²SCAN's were 20 to 26% too small at three Ga, 43% at the one Zn, and up to 17% too large at three O. With semicore potentials, which we tried afterwards, its median miss was 18%. We found none at In or H, or in a film. Sites with no such form, which can be most of them, give no value. Two sites that lead to one form count once, and a quantity is over those that have it in all its methods. The methods share their atoms, so they can agree on a difference that is only the sample's scatter."], "members": [{"member": "In:Ga:Zn = 2:0:1, cooled at 30 K/ps", "note": "Over 32 values, with a standard error of about 0.17. In 10, the form leaves a lasting rearrangement of the film. In 4, the form lies over another that a wider search found at its site. In 2, the form relaxes to another structure in HSE06.", "r²SCAN": 5.23, "LAK": 5.47, "HSE06": 5.28}, {"member": "In:Ga:Zn = 5:1:3, cooled at 10 K/ps", "note": "Over 25 values, with a standard error of about 0.21. In 2, the form lies over another that a wider search found at its site. In 6, the form leaves a lasting rearrangement of the film. In 2, the form relaxes to another structure in HSE06.", "r²SCAN": 4.91, "LAK": 5.16, "HSE06": 4.93}, {"member": "In:Ga:Zn = 3:1:2, cooled at 10 K/ps", "note": "Over 29 values, with a standard error of about 0.19. In 4, the form leaves a lasting rearrangement of the film. In 2, the form lies over another that a wider search found at its site. In 2, the form relaxes to another structure in HSE06.", "r²SCAN": 5.43, "LAK": 5.66, "HSE06": 5.46}, {"member": "In:Ga:Zn = 4:2:3, cooled at 10 K/ps", "note": "Over 24 values, with a standard error of about 0.22. In 3, the form lies over another that a wider search found at its site. In 5, the form leaves a lasting rearrangement of the film. In 2, the form relaxes to another structure in HSE06.", "r²SCAN": 5.23, "LAK": 5.47, "HSE06": 5.27}, {"member": "In:Ga:Zn = 1:1:1, cooled at 10 K/ps", "note": "Over 66 values, with a standard error of about 0.11. In 13, the form lies over another that a wider search found at its site. In 21, the form leaves a lasting rearrangement of the film. In 1, the form relaxes to another structure in HSE06.", "r²SCAN": 5.61, "LAK": 5.79, "HSE06": 5.66}, {"member": "In:Ga:Zn = 1:3:2, cooled at 10 K/ps", "note": "Over 35 values, with a standard error of about 0.21. In 4, the form lies over another that a wider search found at its site. In 4, the form leaves a lasting rearrangement of the film.", "r²SCAN": 5.76, "LAK": 5.88, "HSE06": 5.83}, {"member": "In:Ga:Zn = 0:2:1, cooled at 10 K/ps", "note": "Over 32 values, with a standard error of about 0.17. In 13, the form leaves a lasting rearrangement of the film. In 1, the form lies over another that a wider search found at its site.", "r²SCAN": 6.01, "LAK": 5.98, "HSE06": 6.11}], "agreement": {"margin": 0.3, "all methods": {"on_each_member's_sign": {"agree": 7, "disagree": 0}, "on_each_pair's_order": {"agree": 13, "disagree": 0, "too_close_to_tell": 8}}, "LAK against r²SCAN": {"on_each_member's_sign": {"agree": 7, "disagree": 0}, "on_each_pair's_order": {"agree": 13, "disagree": 0, "too_close_to_tell": 8}, "mean_difference": 0.176, "mean_absolute_difference_in_changes_between_members_as_percent_of_their_mean_size": 24.1}, "HSE06 against r²SCAN": {"on_each_member's_sign": {"agree": 7, "disagree": 0}, "on_each_pair's_order": {"agree": 15, "disagree": 0, "too_close_to_tell": 6}, "mean_difference": 0.0514, "mean_absolute_difference_as_percent_of_the_mean_size": 0.9, "mean_absolute_difference_in_changes_between_members_as_percent_of_their_mean_size": 7.0}}}, {"quantity": "the mean over a film of the size of ¹⁷O's C_Q at a hydroxyl's O at charge −1 (with two electrons trapped on metals), in MHz", "methods_and_checks": ["Plane-wave PAW DFT in VASP 6.6.1, with the potentials In_d, Ga_d_GW, Zn, O and H, at 450 eV, in a periodic amorphous cell of about 72 metal atoms, made self-consistent at the one k-point (¼, ¼, ¼). Each run begins with a rough one in PBEsol, which in a charged cell gives a BRMIX warning, as it starts from neutral atoms. Every run is a single point at a structure that r²SCAN relaxed in our DFT code, in a cell that a learned potential had quenched. A defect's structure is a minimum from a search about one site. It needn't be the lowest there, nor its charge the stable one. The cell has one defect for about 100 O, and a uniform background cancels any charge. Its O are matched to the perfect film's by the least movement, which also names any vacant site, and a distance from the defect is from the nearest of that site and its H. r²SCAN and LAK are meta-GGAs, and HSE06 is a screened hybrid. A quadrupole coupling, as NMR sees it, is C_Q = eQV_zz/h, where V_zz is the largest principal value in size of the electric field gradient at the nucleus, with the atoms at rest and no spin. η is that tensor's asymmetry, from 0 to 1, and near 1 the sign of C_Q means little. Q is 2.85783 for ²H, −25.58 for ¹⁷O, 772 for ¹¹⁵In, 107 for ⁷¹Ga and 122 for ⁶⁷Zn, in mb (Pyykkö, Mol. Phys. 116, 1328, 2018), the last good to 8%. The cores are frozen, so their polarisation is left out. The atoms described are any H, any hydroxyl's O, the nearest metal to any H on metal and, where electrons are trapped, the nearby metal or pair of metals whose spheres gain most s electrons in r²SCAN. Beside an H, those must also match the metals that hold the electrons in our DFT code. If that leaves no O or no metal, the most changed one is added, which is that within 4 Å whose 1s level the defect moves most, up or down. In, Ga and Zn count as bonded to O within 2.65, 2.35 and 2.5 Å, and to H within 2.45, 2.2 and 2.25, and H to O within 1.3. Against PySCF's r²SCAN with all electrons in 11 small molecules, the gradients at In, Ga and Zn were on average 10 to 12% too small with the usual potentials, and 2 to 4% with semicore ones, which free the next s and p shells. With either they were about 4% too small at O, and 3% too large at H. In four cells of amorphous InGaZnO₄, semicore potentials raised In's by 10%, Ga's by 9% and Zn's by 4%. No value here is corrected for that. In five defects' cells with the usual potentials, a cutoff of 600 eV or four k-points moved an element's in r²SCAN by under 1% on average. No larger cell was tried, and no second code has repeated a film. Against seven measured couplings of Zn, Ga and O in crystalline oxides and hydroxides, r²SCAN's median miss was 20%, which misses our bar of 15%, LAK's 20% and HSE06's 18%. r²SCAN's were 20 to 26% too small at three Ga, 43% at the one Zn, and up to 17% too large at three O. With semicore potentials, which we tried afterwards, its median miss was 18%. We found none at In or H, or in a film. Sites with no such form, which can be most of them, give no value. Two sites that lead to one form count once, and a quantity is over those that have it in all its methods. The methods share their atoms, so they can agree on a difference that is only the sample's scatter."], "members": [{"member": "In:Ga:Zn = 2:0:1, cooled at 30 K/ps", "note": "Over 33 values, with a standard error of about 0.14. In 18, the form leaves a lasting rearrangement of the film. In 33, the form is of a sort that in HSE06 is almost never as stable as charge +1, except in Ga-rich films with no In. In 28, the form is shallow in r²SCAN, and may ionise in a larger cell. In 8, the form lies over another that a wider search found at its site. In 4, the form relaxes to another structure in HSE06.", "r²SCAN": 5.41, "LAK": 5.73, "HSE06": 5.43}, {"member": "In:Ga:Zn = 5:1:3, cooled at 10 K/ps", "note": "Over 26 values, with a standard error of about 0.24. In 20, the form is shallow in r²SCAN, and may ionise in a larger cell. In 7, the form lies over another that a wider search found at its site. In 26, the form is of a sort that in HSE06 is almost never as stable as charge +1, except in Ga-rich films with no In. In 18, the form leaves a lasting rearrangement of the film. In 3, the form relaxes to another structure in HSE06.", "r²SCAN": 4.77, "LAK": 5.04, "HSE06": 4.81}, {"member": "In:Ga:Zn = 3:1:2, cooled at 10 K/ps", "note": "Over 28 values, with a standard error of about 0.18. In 20, the form is shallow in r²SCAN, and may ionise in a larger cell. In 28, the form is of a sort that in HSE06 is almost never as stable as charge +1, except in Ga-rich films with no In. In 11, the form leaves a lasting rearrangement of the film. In 3, the form relaxes to another structure in HSE06. In 3, the form lies over another that a wider search found at its site.", "r²SCAN": 5.68, "LAK": 5.91, "HSE06": 5.71}, {"member": "In:Ga:Zn = 4:2:3, cooled at 10 K/ps", "note": "Over 24 values, with a standard error of about 0.21. In 16, the form is shallow in r²SCAN, and may ionise in a larger cell. In 24, the form is of a sort that in HSE06 is almost never as stable as charge +1, except in Ga-rich films with no In. In 10, the form leaves a lasting rearrangement of the film. In 2, the form lies over another that a wider search found at its site.", "r²SCAN": 5.34, "LAK": 5.52, "HSE06": 5.4}, {"member": "In:Ga:Zn = 1:1:1, cooled at 10 K/ps", "note": "Over 64 values, with a standard error of about 0.11. In 30, the form is shallow in r²SCAN, and may ionise in a larger cell. In 41, the form leaves a lasting rearrangement of the film. In 15, the form lies over another that a wider search found at its site. In 64, the form is of a sort that in HSE06 is almost never as stable as charge +1, except in Ga-rich films with no In. In 4, the form relaxes to another structure in HSE06.", "r²SCAN": 5.7, "LAK": 5.85, "HSE06": 5.78}, {"member": "In:Ga:Zn = 1:3:2, cooled at 10 K/ps", "note": "Over 33 values, with a standard error of about 0.20. In 33, the form is of a sort that in HSE06 is almost never as stable as charge +1, except in Ga-rich films with no In. In 13, the form leaves a lasting rearrangement of the film. In 5, the form is shallow in r²SCAN, and may ionise in a larger cell. In 8, the form lies over another that a wider search found at its site.", "r²SCAN": 5.9, "LAK": 6.06, "HSE06": 5.98}, {"member": "In:Ga:Zn = 0:2:1, cooled at 10 K/ps", "note": "Over 34 values, with a standard error of about 0.20. In 21, the form leaves a lasting rearrangement of the film. In 6, the form lies over another that a wider search found at its site. In 34, the form is of a sort that in HSE06 is almost never as stable as charge +1, except in Ga-rich films with no In. In 2, the form is shallow in r²SCAN, and may ionise in a larger cell. In 1, the form relaxes to another structure in HSE06.", "r²SCAN": 5.81, "LAK": 5.97, "HSE06": 5.89}], "agreement": {"margin": 0.34, "all methods": {"on_each_member's_sign": {"agree": 7, "disagree": 0}, "on_each_pair's_order": {"agree": 8, "disagree": 0, "too_close_to_tell": 13}}, "LAK against r²SCAN": {"on_each_member's_sign": {"agree": 7, "disagree": 0}, "on_each_pair's_order": {"agree": 8, "disagree": 0, "too_close_to_tell": 13}, "mean_difference": 0.21, "mean_absolute_difference_as_percent_of_the_mean_size": 3.8, "mean_absolute_difference_in_changes_between_members_as_percent_of_their_mean_size": 17.3}, "HSE06 against r²SCAN": {"on_each_member's_sign": {"agree": 7, "disagree": 0}, "on_each_pair's_order": {"agree": 11, "disagree": 0}, "mean_difference": 0.0557, "mean_absolute_difference_as_percent_of_the_mean_size": 1.0, "mean_absolute_difference_in_changes_between_members_as_percent_of_their_mean_size": 6.9}}}, {"quantity": "the mean over a film of the size of ¹⁷O's C_Q at the most changed O within 4 Å at charge −1, in MHz", "methods_and_checks": ["Plane-wave PAW DFT in VASP 6.6.1, with the potentials In_d, Ga_d_GW, Zn, O and H, at 450 eV, in a periodic amorphous cell of about 72 metal atoms, made self-consistent at the one k-point (¼, ¼, ¼). Each run begins with a rough one in PBEsol, which in a charged cell gives a BRMIX warning, as it starts from neutral atoms. Every run is a single point at a structure that r²SCAN relaxed in our DFT code, in a cell that a learned potential had quenched. A defect's structure is a minimum from a search about one site. It needn't be the lowest there, nor its charge the stable one. The cell has one defect for about 100 O, and a uniform background cancels any charge. Its O are matched to the perfect film's by the least movement, which also names any vacant site, and a distance from the defect is from the nearest of that site and its H. r²SCAN and LAK are meta-GGAs, and HSE06 is a screened hybrid. A quadrupole coupling, as NMR sees it, is C_Q = eQV_zz/h, where V_zz is the largest principal value in size of the electric field gradient at the nucleus, with the atoms at rest and no spin. η is that tensor's asymmetry, from 0 to 1, and near 1 the sign of C_Q means little. Q is 2.85783 for ²H, −25.58 for ¹⁷O, 772 for ¹¹⁵In, 107 for ⁷¹Ga and 122 for ⁶⁷Zn, in mb (Pyykkö, Mol. Phys. 116, 1328, 2018), the last good to 8%. The cores are frozen, so their polarisation is left out. The atoms described are any H, any hydroxyl's O, the nearest metal to any H on metal and, where electrons are trapped, the nearby metal or pair of metals whose spheres gain most s electrons in r²SCAN. Beside an H, those must also match the metals that hold the electrons in our DFT code. If that leaves no O or no metal, the most changed one is added, which is that within 4 Å whose 1s level the defect moves most, up or down. In, Ga and Zn count as bonded to O within 2.65, 2.35 and 2.5 Å, and to H within 2.45, 2.2 and 2.25, and H to O within 1.3. Against PySCF's r²SCAN with all electrons in 11 small molecules, the gradients at In, Ga and Zn were on average 10 to 12% too small with the usual potentials, and 2 to 4% with semicore ones, which free the next s and p shells. With either they were about 4% too small at O, and 3% too large at H. In four cells of amorphous InGaZnO₄, semicore potentials raised In's by 10%, Ga's by 9% and Zn's by 4%. No value here is corrected for that. In five defects' cells with the usual potentials, a cutoff of 600 eV or four k-points moved an element's in r²SCAN by under 1% on average. No larger cell was tried, and no second code has repeated a film. Against seven measured couplings of Zn, Ga and O in crystalline oxides and hydroxides, r²SCAN's median miss was 20%, which misses our bar of 15%, LAK's 20% and HSE06's 18%. r²SCAN's were 20 to 26% too small at three Ga, 43% at the one Zn, and up to 17% too large at three O. With semicore potentials, which we tried afterwards, its median miss was 18%. We found none at In or H, or in a film. Sites with no such form, which can be most of them, give no value. Two sites that lead to one form count once, and a quantity is over those that have it in all its methods. The methods share their atoms, so they can agree on a difference that is only the sample's scatter."], "members": [{"member": "In:Ga:Zn = 2:0:1, cooled at 30 K/ps", "note": "Over 33 values, with a standard error of about 0.21. In 33, the form is of a sort that usually isn't the lowest at this charge. In 1, the form lies over another that a wider search found at its site. In 2, the form relaxes to another structure in HSE06. In 10, the form leaves a lasting rearrangement of the film. In 1, the form is shallow in r²SCAN, and may ionise in a larger cell.", "r²SCAN": 3.41, "LAK": 3.19, "HSE06": 3.59}, {"member": "In:Ga:Zn = 5:1:3, cooled at 10 K/ps", "note": "Over 24 values, with a standard error of about 0.30. In 24, the form is of a sort that usually isn't the lowest at this charge. In 6, the form leaves a lasting rearrangement of the film."}, {"member": "In:Ga:Zn = 3:1:2, cooled at 10 K/ps", "note": "Over 28 values, with a standard error of about 0.22. In 28, the form is of a sort that usually isn't the lowest at this charge. In 8, the form leaves a lasting rearrangement of the film. In 2, the form relaxes to another structure in HSE06.", "r²SCAN": 3.86, "LAK": 3.62, "HSE06": 4.04}, {"member": "In:Ga:Zn = 4:2:3, cooled at 10 K/ps", "note": "Over 24 values, with a standard error of about 0.26. In 24, the form is of a sort that usually isn't the lowest at this charge. In 7, the form leaves a lasting rearrangement of the film.", "r²SCAN": 3.48, "LAK": 3.28, "HSE06": 3.61}, {"member": "In:Ga:Zn = 1:1:1, cooled at 10 K/ps", "note": "Over 66 values, with a standard error of about 0.16. In 5, the form lies over another that a wider search found at its site. In 66, the form is of a sort that usually isn't the lowest at this charge. In 22, the form leaves a lasting rearrangement of the film. In 3, the form relaxes to another structure in HSE06.", "r²SCAN": 3.62, "HSE06": 3.77}, {"member": "In:Ga:Zn = 1:3:2, cooled at 10 K/ps", "note": "Over 31 values, with a standard error of about 0.24. In 31, the form is of a sort that usually isn't the lowest at this charge. In 1, the form relaxes to another structure in HSE06. In 8, the form leaves a lasting rearrangement of the film. In 1, the form lies over another that a wider search found at its site.", "r²SCAN": 3.9, "LAK": 3.68, "HSE06": 4.03}, {"member": "In:Ga:Zn = 0:2:1, cooled at 10 K/ps", "note": "Over 32 values, with a standard error of about 0.22. In 14, the form leaves a lasting rearrangement of the film. In 32, the form is of a sort that usually isn't the lowest at this charge.", "r²SCAN": 4.39, "LAK": 4.13, "HSE06": 4.54}]}, {"quantity": "the mean over a film of the size of ⁶⁷Zn's C_Q at a metal with a share of the trapped electrons at charge −1 (with two electrons trapped on metals), in MHz", "methods_and_checks": ["Plane-wave PAW DFT in VASP 6.6.1, with the potentials In_d, Ga_d_GW, Zn, O and H, at 450 eV, in a periodic amorphous cell of about 72 metal atoms, made self-consistent at the one k-point (¼, ¼, ¼). Each run begins with a rough one in PBEsol, which in a charged cell gives a BRMIX warning, as it starts from neutral atoms. Every run is a single point at a structure that r²SCAN relaxed in our DFT code, in a cell that a learned potential had quenched. A defect's structure is a minimum from a search about one site. It needn't be the lowest there, nor its charge the stable one. The cell has one defect for about 100 O, and a uniform background cancels any charge. Its O are matched to the perfect film's by the least movement, which also names any vacant site, and a distance from the defect is from the nearest of that site and its H. r²SCAN and LAK are meta-GGAs, and HSE06 is a screened hybrid. A quadrupole coupling, as NMR sees it, is C_Q = eQV_zz/h, where V_zz is the largest principal value in size of the electric field gradient at the nucleus, with the atoms at rest and no spin. η is that tensor's asymmetry, from 0 to 1, and near 1 the sign of C_Q means little. Q is 2.85783 for ²H, −25.58 for ¹⁷O, 772 for ¹¹⁵In, 107 for ⁷¹Ga and 122 for ⁶⁷Zn, in mb (Pyykkö, Mol. Phys. 116, 1328, 2018), the last good to 8%. The cores are frozen, so their polarisation is left out. The atoms described are any H, any hydroxyl's O, the nearest metal to any H on metal and, where electrons are trapped, the nearby metal or pair of metals whose spheres gain most s electrons in r²SCAN. Beside an H, those must also match the metals that hold the electrons in our DFT code. If that leaves no O or no metal, the most changed one is added, which is that within 4 Å whose 1s level the defect moves most, up or down. In, Ga and Zn count as bonded to O within 2.65, 2.35 and 2.5 Å, and to H within 2.45, 2.2 and 2.25, and H to O within 1.3. Against PySCF's r²SCAN with all electrons in 11 small molecules, the gradients at In, Ga and Zn were on average 10 to 12% too small with the usual potentials, and 2 to 4% with semicore ones, which free the next s and p shells. With either they were about 4% too small at O, and 3% too large at H. In four cells of amorphous InGaZnO₄, semicore potentials raised In's by 10%, Ga's by 9% and Zn's by 4%. No value here is corrected for that. In five defects' cells with the usual potentials, a cutoff of 600 eV or four k-points moved an element's in r²SCAN by under 1% on average. No larger cell was tried, and no second code has repeated a film. Against seven measured couplings of Zn, Ga and O in crystalline oxides and hydroxides, r²SCAN's median miss was 20%, which misses our bar of 15%, LAK's 20% and HSE06's 18%. r²SCAN's were 20 to 26% too small at three Ga, 43% at the one Zn, and up to 17% too large at three O. With semicore potentials, which we tried afterwards, its median miss was 18%. We found none at In or H, or in a film. Sites with no such form, which can be most of them, give no value. Two sites that lead to one form count once, and a quantity is over those that have it in all its methods. The methods share their atoms, so they can agree on a difference that is only the sample's scatter."], "members": [{"member": "In:Ga:Zn = 2:0:1, cooled at 30 K/ps", "note": "Over 6 values, with a standard error of about 2.8. In 5, the form is shallow in r²SCAN, and may ionise in a larger cell. In 3, the form leaves a lasting rearrangement of the film. In 6, the form is of a sort that in HSE06 is almost never as stable as charge +1, except in Ga-rich films with no In. In 1, the form relaxes to another structure in HSE06. In 1, the form lies over another that a wider search found at its site.", "r²SCAN": 21.4, "LAK": 21.7}, {"member": "In:Ga:Zn = 5:1:3, cooled at 10 K/ps", "note": "Over 7 values, with a standard error of about 2.0. In 7, the form is shallow in r²SCAN, and may ionise in a larger cell. In 7, the form is of a sort that in HSE06 is almost never as stable as charge +1, except in Ga-rich films with no In. In 4, the form leaves a lasting rearrangement of the film. In 2, the form lies over another that a wider search found at its site.", "r²SCAN": 17.8, "LAK": 18.4, "HSE06": 18.7}, {"member": "In:Ga:Zn = 4:2:3, cooled at 10 K/ps", "note": "Over 5 values, with a standard error of about 3.4. In 4, the form is shallow in r²SCAN, and may ionise in a larger cell. In 2, the form leaves a lasting rearrangement of the film. In 5, the form is of a sort that in HSE06 is almost never as stable as charge +1, except in Ga-rich films with no In. In 1, the form lies over another that a wider search found at its site.", "LAK": 18.8, "HSE06": 19.2}, {"member": "In:Ga:Zn = 1:1:1, cooled at 10 K/ps", "note": "Over 24 values, with a standard error of about 1.7. In 5, the form lies over another that a wider search found at its site. In 24, the form is of a sort that in HSE06 is almost never as stable as charge +1, except in Ga-rich films with no In. In 10, the form is shallow in r²SCAN, and may ionise in a larger cell. In 13, the form leaves a lasting rearrangement of the film. In 1, the form relaxes to another structure in HSE06.", "r²SCAN": 22.6, "LAK": 23.4, "HSE06": 23.7}, {"member": "In:Ga:Zn = 1:3:2, cooled at 10 K/ps", "note": "Over 6 values, with a standard error of about 3.0. In 3, the form leaves a lasting rearrangement of the film. In 6, the form is of a sort that in HSE06 is almost never as stable as charge +1, except in Ga-rich films with no In. In 1, the form lies over another that a wider search found at its site.", "LAK": 23.0, "HSE06": 23.2}, {"member": "In:Ga:Zn = 0:2:1, cooled at 10 K/ps", "note": "Over 21 values, with a standard error of about 2.2. In 11, the form leaves a lasting rearrangement of the film. In 2, the form lies over another that a wider search found at its site. In 21, the form is of a sort that in HSE06 is almost never as stable as charge +1, except in Ga-rich films with no In. In 4, the form is shallow in r²SCAN, and may ionise in a larger cell. In 1, the form relaxes to another structure in HSE06.", "r²SCAN": 23.5, "LAK": 24.2, "HSE06": 24.6}]}, {"quantity": "the mean over a film of the size of ⁶⁷Zn's C_Q at the most changed metal within 4 Å at charge +1, in MHz", "methods_and_checks": ["Plane-wave PAW DFT in VASP 6.6.1, with the potentials In_d, Ga_d_GW, Zn, O and H, at 450 eV, in a periodic amorphous cell of about 72 metal atoms, made self-consistent at the one k-point (¼, ¼, ¼). Each run begins with a rough one in PBEsol, which in a charged cell gives a BRMIX warning, as it starts from neutral atoms. Every run is a single point at a structure that r²SCAN relaxed in our DFT code, in a cell that a learned potential had quenched. A defect's structure is a minimum from a search about one site. It needn't be the lowest there, nor its charge the stable one. The cell has one defect for about 100 O, and a uniform background cancels any charge. Its O are matched to the perfect film's by the least movement, which also names any vacant site, and a distance from the defect is from the nearest of that site and its H. r²SCAN and LAK are meta-GGAs, and HSE06 is a screened hybrid. A quadrupole coupling, as NMR sees it, is C_Q = eQV_zz/h, where V_zz is the largest principal value in size of the electric field gradient at the nucleus, with the atoms at rest and no spin. η is that tensor's asymmetry, from 0 to 1, and near 1 the sign of C_Q means little. Q is 2.85783 for ²H, −25.58 for ¹⁷O, 772 for ¹¹⁵In, 107 for ⁷¹Ga and 122 for ⁶⁷Zn, in mb (Pyykkö, Mol. Phys. 116, 1328, 2018), the last good to 8%. The cores are frozen, so their polarisation is left out. The atoms described are any H, any hydroxyl's O, the nearest metal to any H on metal and, where electrons are trapped, the nearby metal or pair of metals whose spheres gain most s electrons in r²SCAN. Beside an H, those must also match the metals that hold the electrons in our DFT code. If that leaves no O or no metal, the most changed one is added, which is that within 4 Å whose 1s level the defect moves most, up or down. In, Ga and Zn count as bonded to O within 2.65, 2.35 and 2.5 Å, and to H within 2.45, 2.2 and 2.25, and H to O within 1.3. Against PySCF's r²SCAN with all electrons in 11 small molecules, the gradients at In, Ga and Zn were on average 10 to 12% too small with the usual potentials, and 2 to 4% with semicore ones, which free the next s and p shells. With either they were about 4% too small at O, and 3% too large at H. In four cells of amorphous InGaZnO₄, semicore potentials raised In's by 10%, Ga's by 9% and Zn's by 4%. No value here is corrected for that. In five defects' cells with the usual potentials, a cutoff of 600 eV or four k-points moved an element's in r²SCAN by under 1% on average. No larger cell was tried, and no second code has repeated a film. Against seven measured couplings of Zn, Ga and O in crystalline oxides and hydroxides, r²SCAN's median miss was 20%, which misses our bar of 15%, LAK's 20% and HSE06's 18%. r²SCAN's were 20 to 26% too small at three Ga, 43% at the one Zn, and up to 17% too large at three O. With semicore potentials, which we tried afterwards, its median miss was 18%. We found none at In or H, or in a film. Sites with no such form, which can be most of them, give no value. Two sites that lead to one form count once, and a quantity is over those that have it in all its methods. The methods share their atoms, so they can agree on a difference that is only the sample's scatter."], "members": [{"member": "In:Ga:Zn = 2:0:1, cooled at 30 K/ps", "note": "Over 14 values, with a standard error of about 2.8. In 4, the form leaves a lasting rearrangement of the film. In 1, the form lies over another that a wider search found at its site. In 2, the form relaxes to another structure in HSE06.", "r²SCAN": 26.2, "LAK": 26.7, "HSE06": 26.7}, {"member": "In:Ga:Zn = 5:1:3, cooled at 10 K/ps", "note": "Over 8 values, with a standard error of about 3.8. In 2, the form leaves a lasting rearrangement of the film. In 1, the form relaxes to another structure in HSE06. In 1, the form lies over another that a wider search found at its site."}, {"member": "In:Ga:Zn = 3:1:2, cooled at 10 K/ps", "note": "Over 11 values, with a standard error of about 1.7. In 2, the form leaves a lasting rearrangement of the film. In 1, the form lies over another that a wider search found at its site.", "r²SCAN": 21.9, "HSE06": 22.5}, {"member": "In:Ga:Zn = 4:2:3, cooled at 10 K/ps", "note": "Over 11 values, with a standard error of about 2.9. In 2, the form lies over another that a wider search found at its site. In 3, the form leaves a lasting rearrangement of the film.", "r²SCAN": 23.2, "LAK": 23.6, "HSE06": 23.6}, {"member": "In:Ga:Zn = 1:1:1, cooled at 10 K/ps", "note": "Over 27 values, with a standard error of about 1.9. In 8, the form lies over another that a wider search found at its site. In 9, the form leaves a lasting rearrangement of the film. In 1, the form relaxes to another structure in HSE06.", "r²SCAN": 24.0, "LAK": 24.3, "HSE06": 24.6}, {"member": "In:Ga:Zn = 1:3:2, cooled at 10 K/ps", "note": "Over 15 values, with a standard error of about 2.9. In 1, the form lies over another that a wider search found at its site. In 1, the form leaves a lasting rearrangement of the film.", "r²SCAN": 28.0, "LAK": 28.5, "HSE06": 28.6}, {"member": "In:Ga:Zn = 0:2:1, cooled at 10 K/ps", "note": "Over 13 values, with a standard error of about 2.5. In 6, the form leaves a lasting rearrangement of the film.", "r²SCAN": 26.1, "LAK": 26.5, "HSE06": 26.9}]}, {"quantity": "the mean over a film of the size of ⁶⁷Zn's C_Q at the nearest metal to an H on metal at charge −1, in MHz", "methods_and_checks": ["Plane-wave PAW DFT in VASP 6.6.1, with the potentials In_d, Ga_d_GW, Zn, O and H, at 450 eV, in a periodic amorphous cell of about 72 metal atoms, made self-consistent at the one k-point (¼, ¼, ¼). Each run begins with a rough one in PBEsol, which in a charged cell gives a BRMIX warning, as it starts from neutral atoms. Every run is a single point at a structure that r²SCAN relaxed in our DFT code, in a cell that a learned potential had quenched. A defect's structure is a minimum from a search about one site. It needn't be the lowest there, nor its charge the stable one. The cell has one defect for about 100 O, and a uniform background cancels any charge. Its O are matched to the perfect film's by the least movement, which also names any vacant site, and a distance from the defect is from the nearest of that site and its H. r²SCAN and LAK are meta-GGAs, and HSE06 is a screened hybrid. A quadrupole coupling, as NMR sees it, is C_Q = eQV_zz/h, where V_zz is the largest principal value in size of the electric field gradient at the nucleus, with the atoms at rest and no spin. η is that tensor's asymmetry, from 0 to 1, and near 1 the sign of C_Q means little. Q is 2.85783 for ²H, −25.58 for ¹⁷O, 772 for ¹¹⁵In, 107 for ⁷¹Ga and 122 for ⁶⁷Zn, in mb (Pyykkö, Mol. Phys. 116, 1328, 2018), the last good to 8%. The cores are frozen, so their polarisation is left out. The atoms described are any H, any hydroxyl's O, the nearest metal to any H on metal and, where electrons are trapped, the nearby metal or pair of metals whose spheres gain most s electrons in r²SCAN. Beside an H, those must also match the metals that hold the electrons in our DFT code. If that leaves no O or no metal, the most changed one is added, which is that within 4 Å whose 1s level the defect moves most, up or down. In, Ga and Zn count as bonded to O within 2.65, 2.35 and 2.5 Å, and to H within 2.45, 2.2 and 2.25, and H to O within 1.3. Against PySCF's r²SCAN with all electrons in 11 small molecules, the gradients at In, Ga and Zn were on average 10 to 12% too small with the usual potentials, and 2 to 4% with semicore ones, which free the next s and p shells. With either they were about 4% too small at O, and 3% too large at H. In four cells of amorphous InGaZnO₄, semicore potentials raised In's by 10%, Ga's by 9% and Zn's by 4%. No value here is corrected for that. In five defects' cells with the usual potentials, a cutoff of 600 eV or four k-points moved an element's in r²SCAN by under 1% on average. No larger cell was tried, and no second code has repeated a film. Against seven measured couplings of Zn, Ga and O in crystalline oxides and hydroxides, r²SCAN's median miss was 20%, which misses our bar of 15%, LAK's 20% and HSE06's 18%. r²SCAN's were 20 to 26% too small at three Ga, 43% at the one Zn, and up to 17% too large at three O. With semicore potentials, which we tried afterwards, its median miss was 18%. We found none at In or H, or in a film. Sites with no such form, which can be most of them, give no value. Two sites that lead to one form count once, and a quantity is over those that have it in all its methods. The methods share their atoms, so they can agree on a difference that is only the sample's scatter."], "members": [{"member": "In:Ga:Zn = 2:0:1, cooled at 30 K/ps", "note": "Over 16 values, with a standard error of about 1.1. In 16, the form is of a sort that usually isn't the lowest at this charge. In 1, the form lies over another that a wider search found at its site. In 4, the form leaves a lasting rearrangement of the film. In 1, the form is shallow in r²SCAN, and may ionise in a larger cell."}, {"member": "In:Ga:Zn = 5:1:3, cooled at 10 K/ps", "note": "Over 11 values, with a standard error of about 2.1. In 11, the form is of a sort that usually isn't the lowest at this charge. In 3, the form leaves a lasting rearrangement of the film."}, {"member": "In:Ga:Zn = 3:1:2, cooled at 10 K/ps", "note": "Over 13 values, with a standard error of about 1.3. In 13, the form is of a sort that usually isn't the lowest at this charge. In 4, the form leaves a lasting rearrangement of the film. In 1, the form relaxes to another structure in HSE06.", "r²SCAN": 14.9, "LAK": 15.2, "HSE06": 15.5}, {"member": "In:Ga:Zn = 4:2:3, cooled at 10 K/ps", "note": "Over 8 values, with a standard error of about 2.5. In 8, the form is of a sort that usually isn't the lowest at this charge. In 4, the form leaves a lasting rearrangement of the film."}, {"member": "In:Ga:Zn = 1:1:1, cooled at 10 K/ps", "note": "Over 31 values, with a standard error of about 1.2. In 31, the form is of a sort that usually isn't the lowest at this charge. In 9, the form leaves a lasting rearrangement of the film. In 2, the form lies over another that a wider search found at its site.", "r²SCAN": 20.0, "HSE06": 20.6}, {"member": "In:Ga:Zn = 1:3:2, cooled at 10 K/ps", "note": "Over 14 values, with a standard error of about 2.4. In 14, the form is of a sort that usually isn't the lowest at this charge. In 1, the form relaxes to another structure in HSE06. In 3, the form leaves a lasting rearrangement of the film."}, {"member": "In:Ga:Zn = 0:2:1, cooled at 10 K/ps", "note": "Over 8 values, with a standard error of about 5.2. In 4, the form leaves a lasting rearrangement of the film. In 8, the form is of a sort that usually isn't the lowest at this charge.", "LAK": 22.5}]}, {"quantity": "the mean over a film of the size of ⁷¹Ga's C_Q at a metal with a share of the trapped electrons at charge −1 (with two electrons trapped on metals), in MHz", "methods_and_checks": ["Plane-wave PAW DFT in VASP 6.6.1, with the potentials In_d, Ga_d_GW, Zn, O and H, at 450 eV, in a periodic amorphous cell of about 72 metal atoms, made self-consistent at the one k-point (¼, ¼, ¼). Each run begins with a rough one in PBEsol, which in a charged cell gives a BRMIX warning, as it starts from neutral atoms. Every run is a single point at a structure that r²SCAN relaxed in our DFT code, in a cell that a learned potential had quenched. A defect's structure is a minimum from a search about one site. It needn't be the lowest there, nor its charge the stable one. The cell has one defect for about 100 O, and a uniform background cancels any charge. Its O are matched to the perfect film's by the least movement, which also names any vacant site, and a distance from the defect is from the nearest of that site and its H. r²SCAN and LAK are meta-GGAs, and HSE06 is a screened hybrid. A quadrupole coupling, as NMR sees it, is C_Q = eQV_zz/h, where V_zz is the largest principal value in size of the electric field gradient at the nucleus, with the atoms at rest and no spin. η is that tensor's asymmetry, from 0 to 1, and near 1 the sign of C_Q means little. Q is 2.85783 for ²H, −25.58 for ¹⁷O, 772 for ¹¹⁵In, 107 for ⁷¹Ga and 122 for ⁶⁷Zn, in mb (Pyykkö, Mol. Phys. 116, 1328, 2018), the last good to 8%. The cores are frozen, so their polarisation is left out. The atoms described are any H, any hydroxyl's O, the nearest metal to any H on metal and, where electrons are trapped, the nearby metal or pair of metals whose spheres gain most s electrons in r²SCAN. Beside an H, those must also match the metals that hold the electrons in our DFT code. If that leaves no O or no metal, the most changed one is added, which is that within 4 Å whose 1s level the defect moves most, up or down. In, Ga and Zn count as bonded to O within 2.65, 2.35 and 2.5 Å, and to H within 2.45, 2.2 and 2.25, and H to O within 1.3. Against PySCF's r²SCAN with all electrons in 11 small molecules, the gradients at In, Ga and Zn were on average 10 to 12% too small with the usual potentials, and 2 to 4% with semicore ones, which free the next s and p shells. With either they were about 4% too small at O, and 3% too large at H. In four cells of amorphous InGaZnO₄, semicore potentials raised In's by 10%, Ga's by 9% and Zn's by 4%. No value here is corrected for that. In five defects' cells with the usual potentials, a cutoff of 600 eV or four k-points moved an element's in r²SCAN by under 1% on average. No larger cell was tried, and no second code has repeated a film. Against seven measured couplings of Zn, Ga and O in crystalline oxides and hydroxides, r²SCAN's median miss was 20%, which misses our bar of 15%, LAK's 20% and HSE06's 18%. r²SCAN's were 20 to 26% too small at three Ga, 43% at the one Zn, and up to 17% too large at three O. With semicore potentials, which we tried afterwards, its median miss was 18%. We found none at In or H, or in a film. Sites with no such form, which can be most of them, give no value. Two sites that lead to one form count once, and a quantity is over those that have it in all its methods. The methods share their atoms, so they can agree on a difference that is only the sample's scatter."], "members": [{"member": "In:Ga:Zn = 3:1:2, cooled at 10 K/ps", "note": "Over 7 values, with a standard error of about 2.6. In 7, the form is of a sort that in HSE06 is almost never as stable as charge +1, except in Ga-rich films with no In. In 5, the form is shallow in r²SCAN, and may ionise in a larger cell. In 3, the form lies over another that a wider search found at its site. In 1, the form leaves a lasting rearrangement of the film.", "r²SCAN": 19.1, "HSE06": 20.3}, {"member": "In:Ga:Zn = 4:2:3, cooled at 10 K/ps", "note": "Over 4 values, with a standard error of about 4.5. In 1, the form lies over another that a wider search found at its site. In 4, the form is of a sort that in HSE06 is almost never as stable as charge +1, except in Ga-rich films with no In. In 1, the form leaves a lasting rearrangement of the film.", "r²SCAN": 17.9, "LAK": 19.1, "HSE06": 18.8}, {"member": "In:Ga:Zn = 1:1:1, cooled at 10 K/ps", "note": "Over 18 values, with a standard error of about 1.6. In 5, the form lies over another that a wider search found at its site. In 18, the form is of a sort that in HSE06 is almost never as stable as charge +1, except in Ga-rich films with no In. In 9, the form leaves a lasting rearrangement of the film. In 5, the form is shallow in r²SCAN, and may ionise in a larger cell.", "r²SCAN": 19.6, "LAK": 20.8, "HSE06": 20.6}, {"member": "In:Ga:Zn = 1:3:2, cooled at 10 K/ps", "note": "Over 20 values, with a standard error of about 1.8. In 20, the form is of a sort that in HSE06 is almost never as stable as charge +1, except in Ga-rich films with no In. In 10, the form leaves a lasting rearrangement of the film. In 6, the form lies over another that a wider search found at its site.", "r²SCAN": 22.8, "LAK": 24.0, "HSE06": 23.8}, {"member": "In:Ga:Zn = 0:2:1, cooled at 10 K/ps", "note": "Over 39 values, with a standard error of about 1.4. In 25, the form leaves a lasting rearrangement of the film. In 8, the form lies over another that a wider search found at its site. In 39, the form is of a sort that in HSE06 is almost never as stable as charge +1, except in Ga-rich films with no In. In 1, the form relaxes to another structure in HSE06.", "r²SCAN": 26.7, "LAK": 27.8, "HSE06": 27.8}]}, {"quantity": "the mean over a film of the size of ⁷¹Ga's C_Q at the most changed metal within 4 Å at charge +1, in MHz", "methods_and_checks": ["Plane-wave PAW DFT in VASP 6.6.1, with the potentials In_d, Ga_d_GW, Zn, O and H, at 450 eV, in a periodic amorphous cell of about 72 metal atoms, made self-consistent at the one k-point (¼, ¼, ¼). Each run begins with a rough one in PBEsol, which in a charged cell gives a BRMIX warning, as it starts from neutral atoms. Every run is a single point at a structure that r²SCAN relaxed in our DFT code, in a cell that a learned potential had quenched. A defect's structure is a minimum from a search about one site. It needn't be the lowest there, nor its charge the stable one. The cell has one defect for about 100 O, and a uniform background cancels any charge. Its O are matched to the perfect film's by the least movement, which also names any vacant site, and a distance from the defect is from the nearest of that site and its H. r²SCAN and LAK are meta-GGAs, and HSE06 is a screened hybrid. A quadrupole coupling, as NMR sees it, is C_Q = eQV_zz/h, where V_zz is the largest principal value in size of the electric field gradient at the nucleus, with the atoms at rest and no spin. η is that tensor's asymmetry, from 0 to 1, and near 1 the sign of C_Q means little. Q is 2.85783 for ²H, −25.58 for ¹⁷O, 772 for ¹¹⁵In, 107 for ⁷¹Ga and 122 for ⁶⁷Zn, in mb (Pyykkö, Mol. Phys. 116, 1328, 2018), the last good to 8%. The cores are frozen, so their polarisation is left out. The atoms described are any H, any hydroxyl's O, the nearest metal to any H on metal and, where electrons are trapped, the nearby metal or pair of metals whose spheres gain most s electrons in r²SCAN. Beside an H, those must also match the metals that hold the electrons in our DFT code. If that leaves no O or no metal, the most changed one is added, which is that within 4 Å whose 1s level the defect moves most, up or down. In, Ga and Zn count as bonded to O within 2.65, 2.35 and 2.5 Å, and to H within 2.45, 2.2 and 2.25, and H to O within 1.3. Against PySCF's r²SCAN with all electrons in 11 small molecules, the gradients at In, Ga and Zn were on average 10 to 12% too small with the usual potentials, and 2 to 4% with semicore ones, which free the next s and p shells. With either they were about 4% too small at O, and 3% too large at H. In four cells of amorphous InGaZnO₄, semicore potentials raised In's by 10%, Ga's by 9% and Zn's by 4%. No value here is corrected for that. In five defects' cells with the usual potentials, a cutoff of 600 eV or four k-points moved an element's in r²SCAN by under 1% on average. No larger cell was tried, and no second code has repeated a film. Against seven measured couplings of Zn, Ga and O in crystalline oxides and hydroxides, r²SCAN's median miss was 20%, which misses our bar of 15%, LAK's 20% and HSE06's 18%. r²SCAN's were 20 to 26% too small at three Ga, 43% at the one Zn, and up to 17% too large at three O. With semicore potentials, which we tried afterwards, its median miss was 18%. We found none at In or H, or in a film. Sites with no such form, which can be most of them, give no value. Two sites that lead to one form count once, and a quantity is over those that have it in all its methods. The methods share their atoms, so they can agree on a difference that is only the sample's scatter."], "members": [{"member": "In:Ga:Zn = 3:1:2, cooled at 10 K/ps", "note": "Over 7 values, with a standard error of about 2.6. In 1, the form leaves a lasting rearrangement of the film. In 1, the form lies over another that a wider search found at its site. In 1, the form relaxes to another structure in HSE06.", "r²SCAN": 16.9, "LAK": 17.0, "HSE06": 17.5}, {"member": "In:Ga:Zn = 1:1:1, cooled at 10 K/ps", "note": "Over 26 values, with a standard error of about 1.0. In 8, the form leaves a lasting rearrangement of the film. In 4, the form lies over another that a wider search found at its site.", "r²SCAN": 17.2, "LAK": 17.3, "HSE06": 17.9}, {"member": "In:Ga:Zn = 1:3:2, cooled at 10 K/ps", "note": "Over 15 values, with a standard error of about 2.1. In 3, the form lies over another that a wider search found at its site. In 2, the form leaves a lasting rearrangement of the film.", "r²SCAN": 17.4, "LAK": 17.5, "HSE06": 18.1}, {"member": "In:Ga:Zn = 0:2:1, cooled at 10 K/ps", "note": "Over 19 values, with a standard error of about 1.5. In 7, the form leaves a lasting rearrangement of the film. In 1, the form lies over another that a wider search found at its site.", "r²SCAN": 18.8, "LAK": 18.8, "HSE06": 19.5}], "agreement": {"margin": 3.6, "all methods": {"on_each_member's_sign": {"agree": 4, "disagree": 0}, "on_each_pair's_order": {"agree": 0, "disagree": 0, "too_close_to_tell": 6}}, "LAK against r²SCAN": {"on_each_member's_sign": {"agree": 4, "disagree": 0}, "on_each_pair's_order": {"agree": 0, "disagree": 0, "too_close_to_tell": 6}, "mean_difference": 0.075, "mean_absolute_difference_as_percent_of_the_mean_size": 0.4, "mean_absolute_difference_in_changes_between_members_as_percent_of_their_mean_size": null}, "HSE06 against r²SCAN": {"on_each_member's_sign": {"agree": 4, "disagree": 0}, "on_each_pair's_order": {"agree": 0, "disagree": 0, "too_close_to_tell": 6}, "mean_difference": 0.675, "mean_absolute_difference_as_percent_of_the_mean_size": 3.8, "mean_absolute_difference_in_changes_between_members_as_percent_of_their_mean_size": null}}}, {"quantity": "the mean over a film of the size of ⁷¹Ga's C_Q at the nearest metal to an H on metal at charge −1, in MHz", "methods_and_checks": ["Plane-wave PAW DFT in VASP 6.6.1, with the potentials In_d, Ga_d_GW, Zn, O and H, at 450 eV, in a periodic amorphous cell of about 72 metal atoms, made self-consistent at the one k-point (¼, ¼, ¼). Each run begins with a rough one in PBEsol, which in a charged cell gives a BRMIX warning, as it starts from neutral atoms. Every run is a single point at a structure that r²SCAN relaxed in our DFT code, in a cell that a learned potential had quenched. A defect's structure is a minimum from a search about one site. It needn't be the lowest there, nor its charge the stable one. The cell has one defect for about 100 O, and a uniform background cancels any charge. Its O are matched to the perfect film's by the least movement, which also names any vacant site, and a distance from the defect is from the nearest of that site and its H. r²SCAN and LAK are meta-GGAs, and HSE06 is a screened hybrid. A quadrupole coupling, as NMR sees it, is C_Q = eQV_zz/h, where V_zz is the largest principal value in size of the electric field gradient at the nucleus, with the atoms at rest and no spin. η is that tensor's asymmetry, from 0 to 1, and near 1 the sign of C_Q means little. Q is 2.85783 for ²H, −25.58 for ¹⁷O, 772 for ¹¹⁵In, 107 for ⁷¹Ga and 122 for ⁶⁷Zn, in mb (Pyykkö, Mol. Phys. 116, 1328, 2018), the last good to 8%. The cores are frozen, so their polarisation is left out. The atoms described are any H, any hydroxyl's O, the nearest metal to any H on metal and, where electrons are trapped, the nearby metal or pair of metals whose spheres gain most s electrons in r²SCAN. Beside an H, those must also match the metals that hold the electrons in our DFT code. If that leaves no O or no metal, the most changed one is added, which is that within 4 Å whose 1s level the defect moves most, up or down. In, Ga and Zn count as bonded to O within 2.65, 2.35 and 2.5 Å, and to H within 2.45, 2.2 and 2.25, and H to O within 1.3. Against PySCF's r²SCAN with all electrons in 11 small molecules, the gradients at In, Ga and Zn were on average 10 to 12% too small with the usual potentials, and 2 to 4% with semicore ones, which free the next s and p shells. With either they were about 4% too small at O, and 3% too large at H. In four cells of amorphous InGaZnO₄, semicore potentials raised In's by 10%, Ga's by 9% and Zn's by 4%. No value here is corrected for that. In five defects' cells with the usual potentials, a cutoff of 600 eV or four k-points moved an element's in r²SCAN by under 1% on average. No larger cell was tried, and no second code has repeated a film. Against seven measured couplings of Zn, Ga and O in crystalline oxides and hydroxides, r²SCAN's median miss was 20%, which misses our bar of 15%, LAK's 20% and HSE06's 18%. r²SCAN's were 20 to 26% too small at three Ga, 43% at the one Zn, and up to 17% too large at three O. With semicore potentials, which we tried afterwards, its median miss was 18%. We found none at In or H, or in a film. Sites with no such form, which can be most of them, give no value. Two sites that lead to one form count once, and a quantity is over those that have it in all its methods. The methods share their atoms, so they can agree on a difference that is only the sample's scatter."], "members": [{"member": "In:Ga:Zn = 3:1:2, cooled at 10 K/ps", "note": "Over 5 values, with a standard error of about 3.5. In 1, the form leaves a lasting rearrangement of the film. In 5, the form is of a sort that usually isn't the lowest at this charge. In 1, the form relaxes to another structure in HSE06.", "r²SCAN": 17.6, "LAK": 17.5, "HSE06": 18.2}, {"member": "In:Ga:Zn = 1:1:1, cooled at 10 K/ps", "note": "Over 18 values, with a standard error of about 2.2. In 18, the form is of a sort that usually isn't the lowest at this charge. In 3, the form relaxes to another structure in HSE06. In 5, the form leaves a lasting rearrangement of the film. In 2, the form lies over another that a wider search found at its site.", "r²SCAN": 19.4, "LAK": 19.4, "HSE06": 19.9}, {"member": "In:Ga:Zn = 1:3:2, cooled at 10 K/ps", "note": "Over 12 values, with a standard error of about 2.3. In 12, the form is of a sort that usually isn't the lowest at this charge. In 1, the form lies over another that a wider search found at its site. In 3, the form leaves a lasting rearrangement of the film.", "r²SCAN": 20.1, "LAK": 20.1, "HSE06": 20.6}, {"member": "In:Ga:Zn = 0:2:1, cooled at 10 K/ps", "note": "Over 24 values, with a standard error of about 1.7. In 10, the form leaves a lasting rearrangement of the film. In 24, the form is of a sort that usually isn't the lowest at this charge."}]}]}